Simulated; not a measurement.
{"formula": "EuVO4", "space_group": "I4_1/amd", "property": "relaxed structure and ground state", "method": {"name": "r²SCANh", "program": "dft", "in_general": "The crystal is relaxed with density functional theory in a plane-wave PAW code, using r²SCANh, a hybrid of r²SCAN with a tenth of exact exchange, with spin. DFT starts from a learned potential's guess (PET-MAD or PET-OMat) where that lies near the starting structure, and from the starting structure too where the guess goes far. A few collinear magnetic orders are tried wherever a moment survives, and the relaxation keeps the starting symmetry unless such an order lowers it. All this is at 0 K, for perfectly ordered crystals, without zero-point energy, spin–orbit coupling, a Hubbard U or long-range dispersion forces. Here r²SCAN relaxes each crystal first and searches its magnetic orders. r²SCANh then relaxes it again on a coarser k-mesh, and its energy is corrected to the usual mesh by the change that r²SCAN shows between the two. That leaves an error of about 2 meV per atom in an insulator, and up to 20 in a metal. Where both functionals give a crystal no moments and a gap of over 0.15 eV, and r²SCAN shows that the coarser mesh displaces its structure, that is corrected in the same way."}, "notes": ["Eu's 4f electrons are in the valence. Functionals often place such levels poorly, and we haven't tested r²SCANh on them."], "caution": "Some of these results are doubtful; see the notes after them.", "structure": {"origin_choice": 2, "cell": {"a": 7.227, "c": 6.346}, "sites": [["Eu", "4a", 0, 0.75, 0.125], ["V", "4b", 0, 0.25, 0.375], ["O", "16h", 0, 0.0688, 0.204]], "relaxed_in": "r²SCANh", "starting_structure": "a calculated one from the Materials Project", "before_relaxation": {"space_group": "I4_1/amd", "origin_choice": 2, "cell": {"a": 7.295, "c": 6.402}, "sites": [["Eu", "4a", 0, 0.75, 0.125], ["V", "4b", 0, 0.25, 0.375], ["O", "16h", 0, 0.0685, 0.2043]]}}, "values": {"volume_Å3_per_atom": 13.81, "density_g_per_cm3": 5.35, "band_gap_eV": 2.28, "least_direct_gap_eV": 2.28, "magnetic_order": "ferromagnetic", "net_spin_moment_μB_per_formula_unit": 6.0, "largest_atomic_spin_moment_μB": 5.92}, "notes_on_the_results": {"notes": ["Relaxed EuVO₄: space group I4_1/amd, 12 atoms in the primitive cell, 13.81 Å³ per atom, 5.35 g/cm³", "Neighbours: Eu has 8 O (4 at 2.36 and 4 at 2.46 Å) [distorted EuO₈ triangular dodecahedron]. V has 4 O at 1.70 Å [VO₄ tetrahedron, angles 101 to 114°]. O has 1 V at 1.70 Å and 2 Eu at 2.36 and 2.46 Å. The shortest Eu–V distance is 3.17 Å, Eu–Eu 3.95 Å and V–V 3.95 Å.", "Formation energy: −3.007 eV per atom, from distorted bcc Eu (space group Cmme, antiferromagnetic in the lowest state that our search found in r²SCANh), bcc V (space group Im-3m) and O₂ molecules.", "A moment of about 6 μB marks Eu as trivalent, or nearly so. The real trivalent ion has no moment in its ground state, since its orbital moment, which is left out here, cancels its spin. Functionals also tend to put its one empty majority-spin 4f level too low, which can make a gap far too narrow.", "Magnetism: undecided, since r²SCANh can't rank its best parallel and opposed orders. The results here are for the one that is ferromagnetic, with a net moment of 6.00 μB per formula unit (μ₀M = 0.844 T). The moments within atomic spheres, whose radii are about 0.4 of each atom's shortest bond and so grow with it, are Eu 5.92 μB. r²SCAN searched the magnetic orders from 21 collinear starts, and its best with opposed spins was then relaxed in r²SCANh, as were parallel spins. In r²SCANh it lies 0.8 meV per Eu below them, which is too little to rank them. In r²SCAN itself, the best order with opposed spins lies 0.1 meV per Eu above parallel spins.", "This order strains the crystal by up to 0.6% and shifts atoms by up to 0.02 Å, which is averaged out in the structure above.", "r²SCAN had relaxed the crystal to 13.92 Å³ per atom.", "Band gap (r²SCANh): 2.28 eV, direct, at a point near k = (0, 0, 0.44). Both edges belong to the majority spin. On this structure r²SCAN's gap is 0.51 eV, from a point near k = (0, 0, 0.73) to a point near k = (0, 0, 0.44), and its least direct gap within one spin is 0.54 eV. Here k is in the reciprocal axes of the conventional cell."], "on_the_method": {"caveats": ["A moment of about 6 μB marks Eu as trivalent, or nearly so. The real trivalent ion has no moment in its ground state, since its orbital moment, which is left out here, cancels its spin. Functionals also tend to put its one empty majority-spin 4f level too low, which can make a gap far too narrow."]}}, "run_times": {"this_calculation": ["r²SCAN single point, 12 runs (spin-polarised): from 12 s (12 atoms, 5×5×5 k-mesh, light settings) to 3.0 min (24 atoms, 48 k-points, light settings) on 4 vCPUs, summing to 12 min.", "r²SCAN single point, 3 runs (spin-polarised): from 20 s (12 atoms, 8×8×8 k-mesh) to 96 s (24 atoms, 64 k-points, light settings) on 16 vCPUs, summing to 2.7 min.", "r²SCAN relaxation, 2 runs (12 atoms, spin-polarised): 37 s (6×6×6 k-mesh, 7 steps) and 70 s (5×5×5 k-mesh, 8 steps) on 16 vCPUs (AMD EPYC).", "r²SCAN single point, 5 runs (24 atoms, spin-polarised, light settings): from 7 s to 15 s (both of those: 32 k-points) on 16 vCPUs (Intel Xeon), summing to 60 s.", "r²SCAN single point, 12 runs (12 atoms, spin-polarised): from 13 s (45 k-points) to 67 s (240 k-points) on 4 vCPUs (Intel Xeon), summing to 5.5 min.", "r²SCAN relaxation, 2 runs (spin-polarised): 14 s (12 atoms, 5×5×5 k-mesh, 6 steps) and 15 s (24 atoms, 63 k-points, 5 steps) on 16 vCPUs.", "r²SCANh single point, 3 runs (12 atoms, 45 k-points, spin-polarised): 17 to 59 s each on 16 vCPUs, summing to 1.7 min.", "PBEsol+U single point (12 atoms, 3×3×3 k-mesh, spin-polarised): 13 s on 4 vCPUs (Intel Xeon).", "PBEsol+U search for the lowest filling of the orbitals, 2 runs (12 atoms, 3×3×3 k-mesh, spin-polarised, light settings): 26 to 75 s each on 4 vCPUs (Intel Xeon).", "PBEsol+U single point, 3 runs (12 atoms, 3×3×3 k-mesh, spin-polarised): 10 to 14 s each on 4 vCPUs (Intel Xeon), summing to 37 s.", "r²SCANh single point, 2 runs (12 atoms, 45 k-points, spin-polarised): 78 to 92 s each on 16 vCPUs (Intel Xeon).", "r²SCANh relaxation, 2 runs (12 atoms, 45 k-points, spin-polarised, 5 steps): 60 to 75 s each on 16 vCPUs (Intel Xeon).", "r²SCAN single point with band energies, 3 runs (12 atoms, 240 k-points, spin-polarised): from 10 s (bands at 13 k-points) to 17 s (bands at 151 k-points) on 16 vCPUs, summing to 39 s.", "r²SCANh single point with band energies (12 atoms, 45 k-points, bands at 4 k-points, spin-polarised): 28 s on 16 vCPUs (Intel Xeon).", "Together these used 5.1 vCPU-hours."]}}